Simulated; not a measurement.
{"property": "segregation of a dopant, solute or vacancy to a planar fault", "host": "Ru", "host_structure": "fcc", "fault": "coherent twin boundary on (1 1 1)", "guest": "Ti on a site of Ru", "series": ["Guests on sites of Ru at the coherent twin boundary on (1 1 1) in fcc Ru"], "definition": "A segregation energy is that of the cell with the guest at a site, less that with it at the reference, 8.7 Å from the fault's middle. A negative one means that the fault binds the guest.", "method": "r²SCAN, with plane waves and PAW, in a fixed periodic cell of 192 sites, in which the faults lie 17 Å apart and the guest 9.3 Å from its images. The learned potential PET-MAD, which knows no charge, relaxed 15 starts, with the guest or its neighbours pushed off each site. r²SCAN relaxed every atom, from each ideal site, keeping each start's symmetry. The plane waves faded out smoothly about a cutoff of 450 eV, with Gaussian smearing of 0.2 eV, and energies are taken to zero width. It was relaxed on 4×4×1 k-points, and its energy is on 7×7×2. The DFT code's search for lower electronic states ran on each final structure, on the coarser mesh, and included magnetic ones. PBEsol and RPBE repeated the main sites as single points on r²SCAN's structures, at 360 and 360 eV. The structures were scaled by 0.996 for PBEsol and 1.012 for RPBE, which brings the pure host to that functional's own volume. There is no spin–orbit coupling, and no vibration or temperature. Neighbours are listed out to 3.27 Å, or to 1.22 times the nearest one's distance if that is more.", "known_errors": "No segregation energy has been checked directly. The changes that they imply in an intrinsic fault's energy missed their check against four measured alloys of Cu and Ag, with 5 to 10% of solute: all fell, as measured, but the median error was 75% (8 mJ/m²), and the three of Cu fell too far. Wider or longer cells, or denser k-meshes, moved the energies of ten substitutional solutes in nonmagnetic elemental metals by 0.005 eV (5%) on average, and at most by 0.02. Larger cells weren't tried in compounds. A search with three times the starts and no symmetry changed one of 13 cases drawn at random, none of them an interstitial, by over 0.01 eV. That was Ni in TiN, by 0.06, which can leave its site in several directions. A metal's expansion is an estimate, corrected by the finer mesh's stress and a guessed stiffness, and can differ by 0.05 Å from its relaxed structure's.", "segregation_energy_on_the_site_nearest_the_fault's_middle_eV": {"r2SCAN": 0.005, "PBEsol": 0.003, "RPBE": 0.012}, "agreement": "A method is within 0.01 of zero, so the sign is unsure. They span 0.009, or 135% of their mean size.", "lowest_site_near_the_fault": {"height_ang": -4.36, "segregation_energy_eV": {"r2SCAN": -0.078, "PBEsol": -0.075, "RPBE": -0.07}}, "sites": [{"height_ang": 0.0, "segregation_energy_eV": {"r2SCAN": 0.005, "PBEsol": 0.003, "RPBE": 0.012}, "r2SCAN": {"without_the_guest": {"stacking": "hexagonal", "neighbours_ang": "6 Ru at 2.638, 6 Ru at 2.677", "bader_charge_e": 0.01}, "neighbours_ang": "6 Ru at 2.680, 6 Ru at 2.687", "move_off_the_site_ang": 0.0, "bader_charge_e": 1.46, "segregation_on_the_coarser_mesh_eV": 0.009}}, {"height_ang": -2.14, "segregation_energy_eV": {"r2SCAN": -0.022, "PBEsol": -0.026, "RPBE": -0.016}, "r2SCAN": {"without_the_guest": {"stacking": "cubic", "neighbours_ang": "3 Ru at 2.638, 6 Ru at 2.677, 3 Ru at 2.709", "bader_charge_e": 0.0}, "neighbours_ang": "3 Ru at 2.669, 6 Ru at 2.710, 3 Ru at 2.715", "move_off_the_site_ang": 0.03, "bader_charge_e": 1.45, "segregation_on_the_coarser_mesh_eV": -0.013}}, {"height_ang": -4.36, "segregation_energy_eV": {"r2SCAN": -0.078, "PBEsol": -0.075, "RPBE": -0.07}, "r2SCAN": {"without_the_guest": {"stacking": "cubic", "neighbours_ang": "3 Ru at 2.661, 6 Ru at 2.677, 3 Ru at 2.709", "bader_charge_e": -0.01}, "neighbours_ang": "9 Ru at 2.701, 3 Ru at 2.746", "move_off_the_site_ang": 0.0, "bader_charge_e": 1.46, "segregation_on_the_coarser_mesh_eV": -0.084}}, {"height_ang": -6.53, "segregation_energy_eV": {"r2SCAN": -0.01}, "r2SCAN": {"without_the_guest": {"stacking": "cubic", "neighbours_ang": "3 Ru at 2.661, 6 Ru at 2.677, 3 Ru at 2.682", "bader_charge_e": 0.01}, "neighbours_ang": "3 Ru at 2.694, 6 Ru at 2.704, 3 Ru at 2.715", "move_off_the_site_ang": 0.0, "bader_charge_e": 1.46, "segregation_on_the_coarser_mesh_eV": -0.01}}, {"height_ang": -8.72, "role": "the reference", "stands_at_eV": 0.0, "r2SCAN": {"without_the_guest": {"stacking": "cubic", "neighbours_ang": "6 Ru at 2.677, 6 Ru at 2.682", "bader_charge_e": 0.0}, "neighbours_ang": "6 Ru at 2.705, 6 Ru at 2.714", "move_off_the_site_ang": 0.0, "bader_charge_e": 1.46}}], "change_in_the_fault's_energy_for_each_percent_of_those_sites_mJ_per_m2": {"about": "It's an estimate for dilute guests spread at random, with no segregation. One part sums the energies on the 5 atomic planes of Ru nearest the fault, and is uncertain by about 1.3, from the reference alone. The other is from the fault's own stress, as each per cent changes the lattice by +0.053%, taken as alike along all axes.", "r2SCAN": -7.1, "its_parts": {"from_the_sites": -5.1, "from_the_lattice": -2.0}}, "relaxation_volume_at_the_reference_from_the_cell's_pressure_r2SCAN_ang3": 2.1, "clean_fault_r2SCAN": {"energy_mJ_per_m2": -252, "expansion_along_the_normal_ang": -0.04, "volume_for_each_site_ang3": 13.53}, "perfect_crystal_r2SCAN": {"space_group": "Fm-3m (225)", "unstrained_cell_to_which_the_indices_refer": {"a_ang": 3.786, "b_ang": 3.786, "c_ang": 3.786, "alpha": 90.0, "beta": 90.0, "gamma": 90.0}, "bulk_modulus_at_fixed_shape_and_sites_GPa": 332}, "structures_r2SCAN": {"about": "The atoms are those nearest the guest, in Å from it, with z along the fault's normal.", "cell_ang": [[8.031, -4.636, 0.0], [0.0, 9.273, 0.0], [0.0, 0.0, 34.883]], "at_a_height_of_0.0_ang": ["Ti 0.000 0.000 0.000", "Ru 1.334 2.324 0.000", "Ru 2.680 -0.007 0.000", "Ru -1.346 -2.318 0.000", "Ru 1.346 -2.318 0.000", "Ru -2.680 -0.007 0.000", "Ru -1.334 2.324 0.000", "Ru -1.363 0.787 -2.178", "Ru -1.363 0.787 2.178", "Ru 0.000 -1.574 -2.178", "Ru 0.000 -1.574 2.178", "Ru 1.363 0.787 -2.178", "Ru 1.363 0.787 2.178", "Ru -2.665 -1.539 -2.133", "Ru -2.665 -1.539 2.133", "Ru 2.665 -1.539 -2.133", "Ru 2.665 -1.539 2.133", "Ru 0.000 3.077 -2.133", "Ru 0.000 3.077 2.133", "Ru 4.013 0.779 -2.135", "Ru 4.013 0.779 2.135", "Ru -2.681 3.086 -2.135", "Ru -2.681 3.086 2.135", "Ru -1.332 -3.865 -2.135", "Ru -1.332 -3.865 2.135", "Ru 1.332 -3.865 -2.135", "Ru 1.332 -3.865 2.135", "Ru 2.681 3.086 -2.135", "Ru 2.681 3.086 2.135", "Ru -4.013 0.779 -2.135"], "at_the_reference": ["Ti 0.000 0.000 0.000", "Ru 1.352 2.342 0.000", "Ru 2.705 0.000 0.000", "Ru -1.352 -2.342 0.000", "Ru 1.352 -2.342 0.000", "Ru -2.705 0.000 0.000", "Ru -1.352 2.342 0.000", "Ru 1.354 0.782 -2.219", "Ru -1.354 -0.782 2.219", "Ru 1.354 -0.782 2.219", "Ru 0.000 -1.563 -2.219", "Ru 0.000 1.563 2.219", "Ru -1.354 0.782 -2.219", "Ru 2.661 1.536 2.181", "Ru -2.661 -1.536 -2.181", "Ru 0.000 -3.073 2.181", "Ru 2.661 -1.536 -2.181", "Ru -2.661 1.536 2.181", "Ru 0.000 3.073 -2.181", "Ru 1.333 0.769 4.365", "Ru -1.333 -0.769 -4.365", "Ru 0.000 -1.539 4.365", "Ru 1.333 -0.769 -4.365", "Ru -1.333 0.769 4.365", "Ru 0.000 1.539 -4.365", "Ru -4.009 -0.778 2.195", "Ru 2.678 3.083 -2.195", "Ru -2.678 -3.083 2.195", "Ru 4.009 0.778 -2.195", "Ru 4.015 2.318 0.000"]}, "run_times": ["r²SCAN relaxation of the perfect crystal, in the DFT code (1 atoms): 14 s on 8 vCPUs (AMD EPYC).", "r²SCAN relaxation of a fault, with single points of it and of the perfect crystal, in the DFT code (16 atoms): 452 s on 16 vCPUs (AMD EPYC).", "a search of a guest's sites and forms on the learned potential PET-MAD (192 atoms): 64 s on 16 vCPUs (Intel Xeon).", "r²SCAN runs of the wide cell without a guest, in the DFT code, 2 runs (192 atoms): 249 to 582 s each on 16 vCPUs (AMD EPYC, Intel Xeon).", "r²SCAN relaxation and single point of a guest at one site, in the DFT code, 5 runs (192 atoms): 2,075 to 4,281 s each on 32 vCPUs (AMD EPYC, AMD EPYC 9755, Intel Xeon).", "PBEsol search for the perfect crystal's volume, in the DFT code (1 atoms): 8 s on 8 vCPUs (AMD EPYC).", "PBEsol single points on r²SCAN's structures, in the DFT code, 4 runs (192 atoms): 1,624 to 4,438 s each on 16 vCPUs (Intel Xeon, Intel Xeon Platinum 8259CL, Intel Xeon Platinum 8375C).", "RPBE search for the perfect crystal's volume, in the DFT code (1 atoms): 7 s on 8 vCPUs (AMD EPYC).", "RPBE single points on r²SCAN's structures, in the DFT code, 4 runs (192 atoms): 1,533 to 3,500 s each on 16 vCPUs (Intel Xeon, Intel Xeon 6975P-C, Intel Xeon Platinum 8488C)."]}